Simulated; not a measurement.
{"formula": "SrGeF6", "space_group": "R-3m", "property": "effective masses", "method": {"name": "r²SCAN without spin–orbit coupling or phonons, as the bare bands' conductivity masses, averaged over each edge's carriers at 300 K", "program": "The DFT code and BoltzTraP2 26.3.1", "known_error": "In our tests against HSE06 with spin–orbit coupling, r²SCAN's mean masses were 8% off for the electrons of 12 semiconductors and 13% off for the holes of nine, which were mostly too light."}, "notes": ["A carrier's mass is the harmonic mean over directions.", "The distance to the next band is the least at one k-point, among the states within 0.1 eV of the edge.", "The remaining notes are on the crystal's structure and ground state.", "The gap of a halide in r²SCAN is typically 25 to 35% too narrow, by our tests."], "caution": "The crystal's structure or ground state is in some doubt; see the notes after the results.", "values": {"electron_mass_mₑ": 0.6, "electron_masses_by_direction_mₑ": {"in the ab plane": 0.61, "along c": 0.59}, "electron_density_of_states_mass_mₑ": 0.59, "effective_density_of_conduction_states_at_300_K_per_cm3": 1.1e+19, "conduction_bottom_at": "Γ", "distance_to_the_next_conduction_band_eV": 4.13, "hole_mass_mₑ": 2.9, "hole_masses_by_direction_mₑ": {"in the ab plane": 2.2, "along c": 9.6}, "hole_density_of_states_mass_mₑ": 3.4, "effective_density_of_valence_states_at_300_K_per_cm3": 1.6e+20, "valence_top_at": "Γ", "distance_to_the_next_valence_band_eV": 0.53}, "structure": {"cell": {"a": 7.107, "c": 6.81}, "sites": [["Sr", "3a", 0, 0, 0], ["Ge", "3b", 0, 0, 0.5], ["F", "18h", 0.1166, 0.8834, 0.6594]], "relaxed_in": "r²SCAN", "starting_structure": "a calculated one from the Open Quantum Materials Database"}, "ground_state": {"method": "r²SCAN", "program": "dft", "energy_above_hull_meV_per_atom": 0, "magnetic_order": "none"}, "notes_on_the_results": {"notes": ["The remaining notes are on the crystal's structure and ground state.", "Learned potentials relaxed some other structures of this formula and put them higher, and DFT didn't calculate them, so one may still be lower."]}, "run_times": {"this_property": ["r²SCAN single point with band energies, 3 runs (8 atoms, 100 k-points): from 5 s (bands at 72 k-points) to 7 s (bands at 145 k-points) on 4 vCPUs (AMD EPYC), summing to 17 s.", "r²SCAN single point with band energies, 2 runs (8 atoms, 100 k-points, bands at 320 k-points): 6 to 8 s each on 16 vCPUs (Intel Xeon).", "BoltzTraP2, band interpolation and Boltzmann transport (8 atoms, 2 bands, 257 irreducible k-points): 6 s on 4 vCPUs (AMD EPYC).", "Together these used 5.3 vCPU-minutes."]}}